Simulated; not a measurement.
{"formula": "SrNi2Ga5", "space_group": "Immm", "property": "plasma frequency and Fermi velocity", "method": {"name": "r²SCAN", "program": "The DFT code and BoltzTraP2 26.3.1", "known_error": "In our tests on 28 metals, its plasma frequencies missed the measured ones by 13% in the median and were mostly too high, most of all in the magnets Fe and FeSn, at 1.7 and 2.6 times the measured."}, "notes": ["BoltzTraP2 interpolated the bands from 244 irreducible k-points. The sums over the Fermi surface are at 300 K, without spin–orbit coupling. The plasma frequency is Drude's, unscreened. All electrons are taken to have one mean free path λ, which isn't calculated. Correlations that make electrons heavier are left out."], "structure": {"cell": {"a": 4.004, "b": 6.945, "c": 9.871}, "sites": [["Sr", "2a", 0, 0, 0], ["Ni", "4j", 0.5, 0, 0.2699], ["Ga", "2d", 0.5, 0, 0.5], ["Ga", "8l", 0, 0.1918, 0.3387]], "relaxed_in": "r²SCAN", "starting_structure": "a calculated one, made by putting other elements into a structure from the Materials Project or the Crystallography Open Database and relaxing it with the learned potential PET-OMat"}, "values": {"plasma_frequency_eV": 4.68, "rms_fermi_velocity_1e5_m_per_s": 7.54, "resistivity_times_mean_free_path_1e-16_ohm_m2": 17.9, "lowest_plasma_frequency_eV": 4.01, "highest_plasma_frequency_eV": 5.53, "resistivity_times_mean_free_path_along_best_axis_1e-16_ohm_m2": 13.2, "resistivity_times_mean_free_path_along_worst_axis_1e-16_ohm_m2": 23.1}, "ground_state": {"method": "r²SCAN", "program": "dft", "energy_above_hull_meV_per_atom": 29, "magnetic_order": "none"}, "notes_on_the_results": {"notes": ["The plasma frequency is 5.53 eV along a, 4.37 along c and 4.01 along b, with a root mean square of 4.68. On their own k-mesh, these sums have 0.25 states per eV and atom at the Fermi level.", "The resistivity times λ is 13.2 × 10⁻¹⁶ Ω m² along a, 20.7 along c and 23.1 along b, with a harmonic mean of 17.9."]}, "run_times": {"this_property": ["r²SCAN single point with band energies (8 atoms, 320 k-points, bands at 98 k-points): 22 s on 4 vCPUs (AMD EPYC).", "r²SCAN single point with band energies, 2 runs (8 atoms, 320 k-points): 11 s (bands at 244 k-points) and 13 s (bands at 320 k-points) on 16 vCPUs (AMD EPYC).", "BoltzTraP2, band interpolation and Boltzmann transport, 2 runs (8 atoms, 5 bands): 6 s (244 irreducible k-points) and 7 s (98 irreducible k-points) on 4 vCPUs (AMD EPYC).", "Together these used 8.7 vCPU-minutes."]}}